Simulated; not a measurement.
{"formula": "Ca2Sn", "space_group": "P6_3/mmc", "property": "Mössbauer parameters", "of": {"nucleus": "119Sn"}, "method": {"name": "r²SCAN", "program": "dft", "known_error": "In our tests its isomer shifts missed 27 measured ones by 0.12 mm/s on average, and its splittings were typically a quarter off, and too large for tin(II)."}, "notes": ["The parameters are for atoms at rest. Velocities are for the γ ray of 23.87 keV. The splitting has the sign of eQVzz, for the excited level's tabulated quadrupole moment Q of −132 mb (Stone, IAEA, INDC(NDS)-0833, 2021).", "The isomer shift is against CaSnO₃ or SnO₂, from the density at the nucleus by a straight line that is fitted to the measured shifts of 27 sites. How well it ranks similar crystals hasn't been tested.", "Spin–orbit coupling is left out, which can move the gradients at and beside Sn. In our tests it moved some heavy elements' by next to nothing, and Bi's in Bi₂Se₃ by over half."], "caution": "The crystal's structure or ground state is in some doubt; see the notes after the results.", "values": {"sites": {"Sn": {"isomer_shift_mm_per_s": 1.81, "quadrupole_splitting_mm_per_s": -0.31, "Vzz_1e21_V_per_m2": 3.79, "asymmetry": 0, "Vzz_axis": "along c"}}}, "structure": {"cell": {"a": 5.378, "c": 7.194}, "sites": [["Ca", "2a", 0, 0, 0], ["Ca", "2c", "1/3", "2/3", 0.25], ["Sn", "2d", "1/3", "2/3", 0.75]], "relaxed_in": "r²SCAN", "starting_structure": "a calculated one from the Alexandria database"}, "ground_state": {"method": "r²SCAN", "program": "dft", "energy_above_hull_meV_per_atom": 18, "magnetic_order": "none"}, "notes_on_the_results": {"notes": ["By Löwdin's projections, Sn's valence shell holds 1.44 s and 3.62 p electrons, of which the p orbital along the axis of Vzz holds 1.19 electrons, and the two across it 1.22 each on average. These counts move charge from anions to cations, so they compare only between sites with like neighbours, and to about 0.03 electron. In our tests an imbalance of under 0.2 electron followed the gradient poorly. In a few test crystals an s electron was worth about +3.6 mm/s of shift, and a p electron −0.4.", "The remaining notes are on the crystal's structure and ground state.", "The crystal lies 18 meV per atom above another structure of this formula, one from the Materials Project in space group Pnma."]}, "run_times": {"this_property": ["r²SCAN single point with electric field gradients (6 atoms, 2,700 k-points): 11 s on 16 vCPUs (Intel Xeon).", "r²SCAN single point with electric field gradients (6 atoms, 1,296 k-points): 19 s on 4 vCPUs (Intel Xeon).", "r²SCAN single point (6 atoms, 567 k-points): 19 s on 4 vCPUs (Intel Xeon).", "Together these used 5.5 vCPU-minutes."]}}